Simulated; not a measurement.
{"series": "Crystals of M(C8H15N2O)2 (C8H15N2O is CC([O-])=C(C)N=NC(C)(C)C)", "what_changes": "the metal M, or the crystal's form", "about": "These values are gathered from the members' own records, and the series may have further members that aren't given here. A pair of members is compared in the methods that have both. The methods disagree on it if two put it in opposite orders, each by more than any stated margin, and it's otherwise too close to tell if one is within that margin. Signs are counted likewise. A percentage is null where the mean size is within the margin. Agreement between methods doesn't show that they're right.", "quantities": [{"quantity": "the static energy of sublimation, in kJ/mol", "methods_and_checks": ["Plane-wave PAW DFT in VASP 6.6.1, at 520 eV, without spin–orbit coupling. rev-vdW-DF2 relaxed the crystal, with its cell and in its starting symmetry unless a mode at Γ proved clearly unstable, and the free molecule. r²SCAN-D4, r²SCAN+rVV10 and, in all but the dearest crystals, PBE0-D4 are single points on those structures. The compound is taken to stay this crystal and to evaporate whole: melting, other crystal forms, the loss of a ligand and decomposition weren't calculated, so a value doesn't show that it can be sublimed. In a check against measurements, rev-vdW-DF2 met our marks for enthalpies and temperatures, but missed our mark for changes between like compounds. They're mostly halides, carbonyls, cyclopentadienyls and β-diketonates, with no amide or alkoxide. Some vibrations, single points and gases' shapes were redone after its first scores. On 69 measured crystals the enthalpy's mean error was 13% in rev-vdW-DF2, 13% in r²SCAN-D4, 19% in r²SCAN+rVV10 and 11% in PBE0-D4, with biases of +8%, +3%, +17% and +3%. Part of that is the measurements', as two of one compound differ by 13% on average, in the 39 that have several. In rev-vdW-DF2 the change between 92 like pairs was off by 14 kJ/mol (81% of its mean size), with the right sign in 40 of the 53 changes of 10 kJ/mol or more. On 29, the kelvins at which a measured pressure is reached were off by 8%, 12%, 8% and 12%, in that order of methods, and the pressures by a mean 1.0, 1.6, 1.0 and 1.7 powers of ten. For the 16 metal-organics, hypothetical packings included, log10 of the calculated pressure over the measured one averaged +1.2, +1.9, +0.1 and +2.4, and 9 M(acac)3's entropies of sublimation were 12 to 20% too high, which r²SCAN+rVV10's high enthalpies offset. Hypothetical packings were off by 24% in 25 enthalpies and 15% in 6 temperatures, in rev-vdW-DF2. The worst temperature, ZrBr4's, was off by -44%."], "members": [{"member": "Fe(C8H15N2O)2 in P2_1, COD 4334728", "rev-vdW-DF2": 127.0, "r²SCAN-D4": 115.1, "r²SCAN+rVV10": 133.8}, {"member": "Co(C8H15N2O)2 in P2_12_12, COD 4334727", "rev-vdW-DF2": 130.5, "r²SCAN-D4": 116.2, "r²SCAN+rVV10": 136.3, "PBE0-D4": 107.5}], "agreement": {"margin": 2.0, "all methods": {"on_each_member's_sign": {"agree": 2, "disagree": 0}, "on_each_pair's_order": {"agree": 0, "disagree": 0, "too_close_to_tell": 1}}, "r²SCAN-D4 against rev-vdW-DF2": {"on_each_member's_sign": {"agree": 2, "disagree": 0}, "on_each_pair's_order": {"agree": 0, "disagree": 0, "too_close_to_tell": 1}, "mean_difference": -13.1, "mean_absolute_difference_as_percent_of_the_mean_size": 10.2, "mean_absolute_difference_in_changes_between_members_as_percent_of_their_mean_size": 68.6}, "r²SCAN+rVV10 against rev-vdW-DF2": {"on_each_member's_sign": {"agree": 2, "disagree": 0}, "on_each_pair's_order": {"agree": 1, "disagree": 0}, "mean_difference": 6.3, "mean_absolute_difference_as_percent_of_the_mean_size": 4.9, "mean_absolute_difference_in_changes_between_members_as_percent_of_their_mean_size": 28.6}}}]}